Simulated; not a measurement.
{"formula": "Ca2Mo3O8", "space_group": "P6_3mc", "property": "lattice thermal conductivity", "of": {"temperature_K": 600}, "method": {"name": "the phonons' Boltzmann equation with three-phonon, four-phonon and isotope scattering but none by spins, and wave-like tunnelling between branches, on forces from r²SCAN+U", "program": "The DFT code, phono3py 4.13 and FourPhonon 1.3, with our own scripts for the force constants", "known_error": "In our test of r²SCAN near 300 K on 44 crystals that are bonded in three dimensions, it lay typically 13% above single crystals' measured values and 50% above polycrystals', and one in ten was off by a factor of 2. None of those was a metal or a magnet, or held hydrogen."}, "notes": ["The crystal is taken as perfectly ordered, and any mixing of its elements on one kind of site, as in a solid solution, would usually lower the conductivity, and greatly if their masses differ widely.", "The conductivity is a mean over directions, for the perfect lattice as it is at 0 K, whether or not that survives to this temperature.", "The force constants were fitted to the forces in 28 randomly displaced supercells, with Born charges found by perturbation theory with PBEsol+U, on the crystal as relaxed in that, with a U of 4.38 eV on Mo.", "The strongest bonds set the cubic forces' share, which says little of a loosely held atom.", "The carriers' medians are weighted by the heat that each mode carries, and that of the free path needn't be the product of the other two. These medians follow whichever modes still carry the heat, so more scattering can raise them.", "Branches are counted from the lowest at each wavevector.", "The phonons' mesh has 245 wavevectors, and a listed mode's share of the heat is that of all its equivalent wavevectors together. The modes nearest Γ also stand for the longer waves that the mesh misses, so their shares, and those of the lowest frequencies, depend on the mesh.", "Tunnelling between branches is in the conductivity, and is left out of the shares of the heat and of the medians.", "The heat capacity and the diffusivity too are the vibrations' alone.", "Wavevectors q are in the reciprocal axes of the conventional cell.", "The remaining notes are on the crystal's structure and ground state.", "The gap in r²SCAN+U may be too narrow, but a U on Mo or W can also open a gap in a crystal that is really a metal.", "r²SCAN+U can choose the wrong magnetic order, or give one to a crystal that really has none."], "caution": "Some of these results are doubtful; see the notes after them.", "values": {"conductivity_W_per_m_K": 3.4, "conductivity_by_axis_W_per_m_K": {"a": 3.9, "b": 3.9, "c": 2.4}, "isotopically_pure_conductivity_W_per_m_K": 3.4, "conductivity_in_100_nm_grains_W_per_m_K": 2.7, "conductivity_by_axis_within_one_100_nm_grain_W_per_m_K": {"a": 3.2, "b": 3.2, "c": 1.8}, "frequency_below_which_heat_is_carried_in_100_nm_grains_cm-1": {"50%": 67, "90%": 218}, "percent_of_heat_by_the_lowest_three_branches_in_100_nm_grains": 56, "lattice_thermal_diffusivity_mm2_per_s": 1.2, "isochoric_heat_capacity_MJ_per_m3_K": 2.8, "heat_carriers": {"median_free_path_nm": 19, "median_speed_km_per_s": 2.7, "median_lifetime_ps": 6.5, "percent_of_heat_capacity_that_carries_half_the_heat": 0.67}, "frequency_below_which_heat_is_carried_cm-1": {"50%": 61, "90%": 187}, "percent_of_heat_by_frequency_cm-1": {"0 to 50": 32, "50 to 100": 46, "100 to 150": 9, "150 to 200": 4, "200 to 250": 3, "250 to 300": 2, "over 300": 4}, "percent_of_heat_by_branch": {"1": 20, "2": 20, "3": 25, "4": 6, "5": 9, "6": 2, "7 to 78": 18}, "modes_that_carry_the_most_heat": [{"branch": 3, "at": "q = (1/7, 0, 0)", "equivalent_wavevectors": 6, "frequency_cm-1": 59, "speed_km_per_s": 6.7, "lifetime_ps": 11, "percent_of_heat": 9.6}, {"branch": 3, "at": "q = (1/7, 0, 1/5)", "equivalent_wavevectors": 12, "frequency_cm-1": 67, "speed_km_per_s": 6.2, "lifetime_ps": 7.0, "percent_of_heat": 8.7}, {"branch": 1, "at": "q = (1/7, 0, 1/5)", "equivalent_wavevectors": 12, "frequency_cm-1": 30, "speed_km_per_s": 2.8, "lifetime_ps": 17, "percent_of_heat": 4.2}, {"branch": 2, "at": "q = (1/7, 0, 1/5)", "equivalent_wavevectors": 12, "frequency_cm-1": 31, "speed_km_per_s": 2.8, "lifetime_ps": 16, "percent_of_heat": 4.1}, {"branch": 1, "at": "q = (1/7, 0, 0)", "equivalent_wavevectors": 6, "frequency_cm-1": 21, "speed_km_per_s": 2.5, "lifetime_ps": 30, "percent_of_heat": 3.9}, {"branch": 2, "at": "q = (1/7, 0, 0)", "equivalent_wavevectors": 6, "frequency_cm-1": 26, "speed_km_per_s": 2.9, "lifetime_ps": 20, "percent_of_heat": 3.2}, {"branch": 3, "at": "q = (0, 0, 1/5)", "equivalent_wavevectors": 2, "frequency_cm-1": 34, "speed_km_per_s": 5.0, "lifetime_ps": 22, "percent_of_heat": 2.9}, {"branch": 5, "at": "q = (1/7, 0, 2/5)", "equivalent_wavevectors": 12, "frequency_cm-1": 81, "speed_km_per_s": 4.8, "lifetime_ps": 3.7, "percent_of_heat": 2.1}], "heat_capacity_weighted_anharmonic_linewidth_percent_of_frequency": 3.6, "cubic_forces_at_classical_thermal_displacements_percent_of_harmonic": 23, "four_phonon_percent_of_heat_carrying_phonons_scattering": 11, "tunnelling_percent_of_conductivity": 19}, "structure": {"cell": {"a": 6.361, "c": 10.209}, "sites": [["Ca", "2b", "1/3", "2/3", 0], ["Ca", "2b", "1/3", "2/3", 0.3851], ["Mo", "6c", 0.1645, 0.8355, 0.6684], ["O", "2a", 0, 0, 0.0657], ["O", "2b", "1/3", "2/3", 0.7774], ["O", "6c", 0.1623, 0.8377, 0.2522], ["O", "6c", 0.4732, 0.5268, 0.5577]], "relaxed_in": "r²SCAN+U (U = 2.7 eV on Mo)", "starting_structure": "a calculated one from the Alexandria database"}, "ground_state": {"method": "r²SCAN+U", "program": "dft", "energy_above_hull_meV_per_atom": 84, "magnetic_order": "antiferromagnetic"}, "notes_on_the_results": {"notes": ["Those differ slightly, which adds to the error of any difference between the runs, and can by itself fail a check.", "The forces are those of the antiferromagnetic state that was calculated, at 0 K. Its spins or orbitals then have less symmetry than the crystal, so the fit averages the force constants over their domains, and misses the harmonic forces by 0.5%. Heat that the spins carry is left out, and so is their scattering of phonons. That scattering would lower the lattice's part, above all where the spins are disordered. In our test at 300 K, MnF₂, MnO and MnTe, and NiO and Fe₂O₃ with a U, came out at 0.7 to 1.4 times their measured conductivities, but Cr₂O₃ at 3.4 times.", "The conductivity would be 10% higher without four-phonon scattering, and unchanged in the relaxation-time approximation.", "Our own correction for the longest sound waves, which phono3py's mesh samples poorly, gives 13% of the conductivity.", "The grains' walls are taken to scatter every phonon. The conductivity in grains includes 0.65 W/(m K) of tunnelling, which was calculated again with the walls' scattering added to the modes' widths. The values by axis within one grain include tunnelling.", "Tunnelling isn't calculated again for the mean values without four-phonon scattering and with one isotope of each element, but is held at 0.65 W/(m K).", "By the fitted force constants, the lowest optical mode at Γ is 65 cm⁻¹, moving the atoms mostly perpendicular to c, with 73% of its kinetic energy on Mo and 22% on O; and the lowest mode of the waves that double the cell, at A, is 42 cm⁻¹, moving the atoms mostly perpendicular to c, with 63% of its kinetic energy on Mo, 24% on O and 13% on Ca. A mode can be low because its atoms are heavy, so these shares needn't show which atom is held most loosely.", "A separate calculation of its harmonic spectrum, by frozen waves, found no imaginary mode at its own wavevectors.", "The remaining notes are on the crystal's structure and ground state.", "Another structure of this formula, one from the Materials Project in space group P-1, lies 36 meV per atom below the crystal.", "In its magnetic order, a distortion strains the crystal by up to 0.5% and shifts atoms by up to 0.03 Å, which is averaged out in the structure that is given.", "A U works against bonds between atoms of Mo or W, and favours moments in their place. In this crystal, atoms of Mo or W have moments, and their polyhedra share edges or faces. Not all such neighbours really bond. But if these do, their moments, their couplings and the gap may be false, and a form with shorter bonds may be more stable. An oxide may also seem much more stable than it is: of 36 with such moments, the U lowered the energy above the hull in 28, and by over 100 meV per atom in 11."]}, "run_times": {"this_property": ["Drawing of randomly displaced supercells: 3 s on 4 vCPUs (AMD EPYC).", "r²SCAN+U single point, 31 runs (spin-polarised): from 1.9 min (156 atoms, 4 k-points) to 21 min (260 atoms, 6 k-points) on 16 vCPUs (AMD EPYC), summing to 3.3 h.", "r²SCAN+U single point (260 atoms, 2 k-points, spin-polarised): 1.8 h on 16 vCPUs (AMD EPYC).", "PBEsol+U single point, 2 runs (52 atoms, 16 k-points, spin-polarised): 34 to 73 s each on 4 vCPUs (AMD EPYC).", "PBEsol+U single point (52 atoms, 60 k-points, spin-polarised): 35 s on 16 vCPUs (AMD EPYC).", "PBEsol+U search for the lowest filling of the orbitals (52 atoms, 4 k-points, spin-polarised, light settings): 1.7 min on 16 vCPUs (AMD EPYC).", "PBEsol+U relaxation (52 atoms, 16 k-points, spin-polarised, 7 steps): 43 s on 16 vCPUs (AMD EPYC).", "PBEsol+U single point with band energies, 3 runs (52 atoms, 60 k-points, spin-polarised): from 47 s (bands at 10 k-points) to 2.3 min (bands at 51 k-points) on 16 vCPUs (AMD EPYC), summing to 4.8 min.", "PBEsol+U DFPT permittivity and Born charges with their ground state (52 atoms, 24 k-points, further k-points of its own for the field's response, spin-polarised): 3.4 min on 16 vCPUs (AMD EPYC).", "phono3py and FourPhonon, phonon Boltzmann transport with three-phonon scattering and randomly sampled four-phonon processes, after a fit of force constants to given forces (26 atoms, 245 three-phonon q-points): 6.7 min on 16 vCPUs (AMD EPYC).", "Together these used 85 vCPU-hours."]}}